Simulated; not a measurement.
{"formula": "ZnNi3O7", "space_group": "R-3", "property": "electronic permittivity and Born charges", "method": {"name": "HSE06 perturbation theory, with the ions held, on the structure from r²SCAN+U (U = 2.4 eV on Ni)", "program": "dft", "known_error": "In our tests of HSE06 on 19 crystals without moments, the electronic permittivity was typically 2% from the measured one, and at worst 35% too low."}, "notes": ["The indices and the reflectance, at normal incidence, hold well below the gap and above the vibrations, and the polarisability is by Clausius and Mossotti's relation. A single permittivity is a mean over directions, and the single index and the reflectance follow from the mean electronic permittivity. The principal indices are listed lowest first, and the birefringence is their spread.", "Tensors have x along a and y in the plane of a and b, and a Born tensor is that of the atom at its site's listed position, with a row for each direction of the field. An element's sites are numbered in the structure's order.", "The structure's stability wasn't tested in HSE06.", "The remaining notes are on the crystal's structure and ground state.", "In a compound of low-spin Fe, Co or Ni without moments, the gap in r²SCAN+U can be too wide as well as too narrow."], "caution": "Some of these results are doubtful; see the notes after them.", "structure": {"cell": {"a": 7.372, "c": 14.058}, "sites": [["Zn", "6c", 0, 0, 0.1249], ["Ni", "18f", 0.0474, 0.2403, 0.6663], ["O", "6c", 0, 0, 0.2645], ["O", "18f", 0.0453, 0.2378, 0.4007], ["O", "18f", 0.0533, 0.2643, 0.927]], "relaxed_in": "r²SCAN+U (U = 2.4 eV on Ni)", "starting_structure": "a guess, made by putting other elements into another crystal's structure, and relaxing or resizing it with learned potentials"}, "values": {"electronic_permittivity": 7.57, "refractive_index": 2.75, "principal_refractive_indices": [1.992, 3.061, 3.061], "birefringence": 1.069, "reflectance_below_the_gap": 0.218, "electronic_polarisability_Å3_per_formula_unit": 18.1, "electronic_permittivity_tensor": [[9.37, 0, 0], [0, 9.37, 0], [0, 0, 3.97]], "born_charges_e": [{"site": "Zn", "mean": 2.45, "tensor": [[2.2, 0.15, 0], [-0.15, 2.2, 0], [0, 0, 2.94]]}, {"site": "Ni", "mean": 3.11, "tensor": [[4.93, -0.18, 0.59], [-0.1, 3.71, -0.01], [0.35, -0.22, 0.7]]}, {"site": "O1", "mean": -1.99, "tensor": [[-2.25, 0.34, 0], [-0.34, -2.25, 0], [0, 0, -1.47]]}, {"site": "O2", "mean": -1.73, "tensor": [[-2.36, -0.03, 0.03], [0.23, -2.48, -0.06], [0.14, -0.04, -0.34]]}, {"site": "O3", "mean": -1.54, "tensor": [[-2.31, -0.41, 0.21], [-0.42, -1.44, -0.75], [0.22, -0.43, -0.85]]}]}, "ground_state": {"method": "r²SCAN+U", "program": "dft", "energy_above_hull_meV_per_atom": 118, "magnetic_order": "none"}, "notes_on_the_results": {"notes": ["Where the gap without exact exchange is narrow or closed, as it is here, HSE06's electronic permittivity can be far off."]}, "run_times": {"this_property": ["HSE06 single point (22 atoms, 50 k-points): 27 s on 16 vCPUs (AMD EPYC).", "HSE06 DFPT permittivity and Born charges with their ground state (22 atoms, 50 k-points): 11 min on 32 vCPUs (AMD EPYC).", "Together these used 5.9 vCPU-hours."]}}